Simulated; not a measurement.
{"formula": "(NF4)(BF4)", "space_group": "Pbcm", "property": "orbital make-up of the electronic states", "method": {"name": "r²SCAN+rVV10, with Löwdin's projections of the states", "program": "our DFT code", "known_error": "In our tests on 61 crystals, our DFT code and VASP agreed within 0.05 eV on a centre and 1 point on a share nine times in ten, but another choice of orbitals often changes a share by 10 to 60% of itself, and typically moves a centre by 0.1 eV, or by 0.3 for an early metal's d and 0.7 for a metal's p."}, "notes": ["Our DFT code projects the states on free atoms' orbitals, made orthogonal by Löwdin's method, and our own script averages over energy, so counts and shares are approximate.", "A shell's centre is the mean energy of the middle 80% of its filled states, over all its element's atoms, and its marks are the means around their 10% and 90% points. Its count includes its share of the bonds, so a formally empty shell has one too.", "Energies are from the valence-band top, and states are counted down to −12 eV. A shell may have gaps between its marks, so its centre is a mean and needn't be a level. Weight in a distant band can pull a mark far out, and the centre too.", "The shares of the highest filled and the lowest empty state are means over any states that are degenerate with them. Those within 0.3 eV can differ, since a flatter band nearby can outweigh that state.", "The remaining notes are on the crystal's structure and ground state.", "In a crystal of molecules, the gap in r²SCAN+rVV10 was typically 35 to 45% narrower than by G₀W₀ in our tests."], "caution": "Some of these results are doubtful; see the notes after them.", "structure": {"cell": {"a": 4.956, "b": 9.836, "c": 9.531}, "sites": [["B", "4d", 0.0982, 0.0126, 0.25], ["N", "4c", 0.4727, 0.25, 0], ["F", "4d", 0.1841, 0.5052, 0.25], ["F", "4d", 0.1738, 0.1507, 0.25], ["F", "8e", 0.1997, 0.5507, 0.6296], ["F", "8e", 0.3193, 0.1588, 0.5612], ["F", "8e", 0.3738, 0.6896, 0.0939]], "relaxed_in": "r²SCAN+rVV10", "starting_structure": "a calculated one from the Materials Project"}, "values": {"filled_shells": {"B 2p": {"electrons_per_atom": 0.8, "centre_eV": -3.81, "lower_mark_eV": -4.2, "upper_mark_eV": -3.2}, "N 2p": {"electrons_per_atom": 1.6, "centre_eV": -11.6, "lower_mark_eV": -11.7, "upper_mark_eV": -11.5}, "F 2p": {"electrons_per_atom": 5.2, "centre_eV": -3.66, "lower_mark_eV": -8.3, "upper_mark_eV": -0.3}}, "shares_within_0.3_eV_of_the_valence_band_top_percent": {"F 2p": 100}, "shares_within_0.3_eV_of_the_conduction_band_bottom_percent": {"F 2p": 52, "the rest": 47}, "shares_of_the_highest_filled_state_percent": {"F 2p": 100}, "shares_of_the_lowest_empty_state_percent": {"F 2p": 50, "the rest": 50}}, "ground_state": {"method": "r²SCAN+rVV10", "program": "our DFT code", "energy_above_hull_meV_per_atom": 0, "magnetic_order": "none"}, "notes_on_the_results": {"notes": ["What a shell has below the lowest energy that is counted, as in the 2s bands of N, O and F, is left out, so its count can be short. That limit may run through a band here, so the marks and centres of N 2p may depend on it.", "The rest of the states lies in shells that aren't named, such as most elements' outer s, or in no orbital, as between the atoms. At the conduction-band bottom it is so large that the named shells are a poor description."]}, "run_times": {"this_property": ["Our DFT code, r²SCAN+rVV10 single point with density of states (40 atoms, 45 k-points, 396-point k-mesh for the density of states): 1.9 min on 16 vCPUs (Intel Xeon)."]}}